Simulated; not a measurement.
{"formula": "BiPO4", "space_group": "I4_1/amd", "property": "effective masses", "method": {"name": "r²SCAN without spin–orbit coupling or phonons, as the bare bands' conductivity masses, averaged over each edge's carriers at 300 K", "program": "The DFT code and BoltzTraP2 26.3.1", "known_error": "Without spin–orbit coupling, masses in compounds of Tl, Pb, Bi, Po or At can be far off, and in our tests on two lead chalcogenides were about four times the measured ones or more."}, "notes": ["A carrier's mass is the harmonic mean over directions.", "The distance to the next band is the least at one k-point, among the states within 0.1 eV of the edge.", "Spin–orbit coupling on its heavy atoms can change the masses markedly.", "Coordinates of k are in the reciprocal axes of the conventional cell.", "The remaining notes are on the crystal's structure and ground state.", "With spin–orbit coupling a gap in r²SCAN is usually too narrow, so it needn't be nearer the real one than the gap without."], "caution": "The crystal's structure or ground state is in some doubt; see the notes after the results.", "values": {"electron_mass_mₑ": 1.1, "electron_masses_by_direction_mₑ": {"in the ab plane": 1.1, "along c": 1.0}, "electron_density_of_states_mass_mₑ": 4.5, "effective_density_of_conduction_states_at_300_K_per_cm3": 2.4e+20, "conduction_bottom_at": "near k = (0.38, 0, 0.38)", "distance_to_the_next_conduction_band_eV": 0.29, "hole_mass_mₑ": 1.6, "hole_masses_by_direction_mₑ": {"in the ab plane": 1.4, "along c": 2.4}, "hole_density_of_states_mass_mₑ": 4.8, "effective_density_of_valence_states_at_300_K_per_cm3": 2.7e+20, "valence_top_at": "near k = (0.45, 0.45, 0.52)", "distance_to_the_next_valence_band_eV": 0.0}, "structure": {"origin_choice": 2, "cell": {"a": 7.115, "c": 6.2}, "sites": [["Bi", "4a", 0, 0.75, 0.125], ["P", "4b", 0, 0.25, 0.375], ["O", "16h", 0, 0.0796, 0.2203]], "relaxed_in": "r²SCAN", "starting_structure": "a calculated one from the Alexandria database"}, "ground_state": {"method": "r²SCAN", "program": "dft", "energy_above_hull_meV_per_atom": 31, "magnetic_order": "none"}, "notes_on_the_results": {"notes": ["The remaining notes are on the crystal's structure and ground state.", "The crystal lies 31 meV per atom above another structure of this formula, one from the Materials Project in space group P2_1/c.", "Without spin–orbit coupling, a wide gap in r²SCAN of an oxide of Bi is typically within about 10% of the measured edge of absorption."]}, "run_times": {"this_property": ["r²SCAN single point with band energies, 2 runs (12 atoms, 4×4×4 k-mesh): 7 s (bands at 1 k-point) and 15 s (bands at 40 k-points) on 4 vCPUs (Intel Xeon).", "r²SCAN single point with band energies, 5 runs (12 atoms, 4×4×4 k-mesh): from 7 s (bands at 157 k-points) to 21 s (bands at 320 k-points) on 16 vCPUs (AMD EPYC), summing to 55 s.", "BoltzTraP2, band interpolation and Boltzmann transport (12 atoms, 6 bands, 625 irreducible k-points): 27 s on 4 vCPUs (AMD EPYC).", "Together these used 18 vCPU-minutes."]}}